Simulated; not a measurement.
{"formula": "InAlAs2", "space_group": "R3m", "property": "relaxed structure and formation energy", "method": {"name": "r²SCAN+rVV10", "program": "dft", "known_error": "On compounds with a large volume per atom in our tests, it missed measured formation enthalpies by 0.06 eV per atom and volumes by 1.7% on average. Its competing phases and elements may have used one too. Put on one zero, their energies agreed within 0.13 meV per atom in nine of ten, but about one magnetic run in fifty ended in another state."}, "notes": ["A learned potential took the relaxation's first steps, and DFT finished it. No distortion of lower symmetry was looked for, except any that an order of spins or orbitals brings, so the crystal may be unstable against one.", "The hull is built from a list of measured and predicted phases of these elements, in the same method. Most of those were relaxed by a learned potential and then loosely by DFT, which in a few left the potential's cell as it was.", "A label such as As1 counts that element's sites, in the structure's order.", "The formation energy is relative to fcc In, fcc Al and grey As."], "caution": "Some of these results are doubtful; see the notes after them.", "values": {"formation_energy_eV_per_atom": -0.46, "energy_above_hull_meV_per_atom": 25, "cohesive_energy_eV_per_atom": 3.59, "band_gap_eV": 1.1, "gap_is_direct": true, "least_direct_gap_eV": 1.1, "density_g_per_cm3": 4.79, "volume_Å3_per_atom": 25.3, "magnetic_order": "none", "dimensions_of_bonding": 3, "is_polar": true, "nearest_neighbours_Å": {"Al–As": 2.44, "In–As": 2.59}, "neighbours": {"In": "4 As (3 at 2.59 and 1 at 2.63 Å) [InAs₄ tetrahedron]", "Al": "4 As (1 at 2.44 and 3 at 2.51 Å) [AlAs₄ tetrahedron]", "As1": "3 Al at 2.51 Å and 1 In at 2.63 Å", "As2": "1 Al at 2.44 Å and 3 In at 2.59 Å"}, "lowest_mixture_of_other_formulas": [{"formula": "AlAs", "space_group": "F-43m", "share_of_atoms": 0.5, "formation_energy_eV_per_atom": -0.608, "structure_is_from": "the Materials Project"}, {"formula": "InAs", "space_group": "F-43m", "share_of_atoms": 0.5, "formation_energy_eV_per_atom": -0.36, "structure_is_from": "the Materials Project"}], "energy_above_that_mixture_meV_per_atom": 24}, "structure": {"cell": {"a": 4.149, "c": 20.368}, "sites": [["In", "3a", 0, 0, 0], ["Al", "3a", 0, 0, 0.4989], ["As", "3a", 0, 0, 0.1293], ["As", "3a", 0, 0, 0.6186]], "relaxed_in": "r²SCAN+rVV10", "before_relaxation": {"source": "a guess, made by putting other elements into another crystal's structure, and relaxing or resizing it with learned potentials", "space_group": "R3m", "cell": {"a": 4.164, "c": 20.427}, "sites": [["In", "3a", 0, 0, 0], ["Al", "3a", 0, 0, 0.4992], ["As", "3a", 0, 0, 0.1295], ["As", "3a", 0, 0, 0.6189]]}}, "notes_on_the_results": {"notes": ["Through its 4 As, In shares corners with 6 In (In–As–In 107°) and 6 Al. Through its 4 As, Al shares corners with 6 In and 6 Al (Al–As–Al 112°).", "The crystal lies 25 meV per atom above another structure of this formula, one from Alexandria in space group I-42d. That structure has a formation energy of −0.484 eV per atom and 25.2 Å³ per atom, and is listed with 8 atoms in its primitive cell. On its own mesh of k-points, that structure's gap is 1.3 eV in r²SCAN+rVV10.", "The relaxed crystal is itself among the listed phases, one built by analogy with a form of GaAlAs₂.", "No moments survive from a start with parallel spins.", "The band gap is direct, at Γ.", "At its size, the gap in r²SCAN+rVV10 is typically 20 to 40% too narrow, by our tests, and can be under half the real one."]}, "run_times": {"relaxation_and_ground_state": ["The learned potential PET-MAD, first guess at the structure, which DFT may not use (4 atoms): 9 s on 4 vCPUs (AMD EPYC).", "r²SCAN+rVV10 single point, 2 runs (4 atoms): 6 s (108 k-points, spin-polarised) and 6 s (392 k-points) on 4 vCPUs (AMD EPYC).", "r²SCAN+rVV10 relaxation (4 atoms, 108 k-points, 6 steps): 6 s on 4 vCPUs (AMD EPYC).", "r²SCAN+rVV10 single point with band energies, 2 runs (4 atoms, 108 k-points): 6 s (bands at 3 k-points) and 8 s (bands at 68 k-points) on 4 vCPUs (AMD EPYC).", "Together these used 2.7 vCPU-minutes."]}}